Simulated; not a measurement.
{"formula": "CsRb2At3", "space_group": "P-3m1", "property": "refractive index and optical absorption", "method": {"name": "r²SCAN with spin–orbit coupling, by independent particles, with the shift that would give HSE06's gap without the coupling, and without excitons, local fields or phonons", "program": "dft", "known_error": "In our tests it missed 15 measured gaps of compounds of Tl, Pb or Bi by 0.4 eV on average, mostly too low, and eight refractive indices were 4% too high."}, "notes": ["Each transition is smeared by 0.1 eV, which limits how well an onset is placed.", "The onsets rest on HSE06's gap, which is too narrow in such halides, and leave out excitons, which lower a real edge and so take back part of that error. In our tests on five, that gap lay from 1.5 eV under the measured edge of absorption to 0.3 above it.", "The remaining notes are on the crystal's structure and ground state.", "Nearly all the compounds of At from which the hull is built are copies of like elements' compounds, so a missing competing phase is likelier than usual.", "Spin–orbit coupling, left out unless a result names it, is strong in At. In our r²SCAN tests it raised four astatides' formation energies by 0.2 eV per At atom, lowered KAtF₄'s by as much, and narrowed the astatides' gaps by up to 0.9 eV.", "The gap in r²SCAN+rVV10 is typically 20 to 30% too narrow, by our tests.", "With spin–orbit coupling a gap in r²SCAN+rVV10 is usually too narrow, so it needn't be nearer the real one than the gap without."], "structure": {"cell": {"a": 5.36, "c": 13.176}, "sites": [["Cs", "1a", 0, 0, 0], ["Rb", "2d", "1/3", "2/3", 0.3397], ["At", "1b", 0, 0, 0.5], ["At", "2d", "1/3", "2/3", 0.8204]], "relaxed_in": "r²SCAN+rVV10", "starting_structure": "a guess, made by putting other elements into another crystal's structure, with its cell estimated from like compounds, by learned potentials and a fit to DFT's volumes"}, "values": {"refractive_index_at_long_wavelengths": 1.81, "electronic_permittivity": 3.27, "refractive_index_at_589_nm": 1.88, "birefringence_at_long_wavelengths": 0.002, "birefringence_at_589_nm": 0.003, "abbe_number": 14, "onset_of_direct_absorption_at_1_per_μm_eV": 3.19, "onset_above_band_gap_eV": 0.02, "onset_of_direct_absorption_at_10_per_μm_eV": 4.31, "direct_absorption_at_589_nm_per_μm": 0, "efficiency_of_an_ideal_solar_cell_0.5_μm_thick_by_direct_absorption_percent": 2.8}, "ground_state": {"method": "r²SCAN+rVV10", "program": "dft", "energy_above_hull_meV_per_atom": 16, "magnetic_order": "none"}, "notes_on_the_results": {"notes": ["Every transition is moved up by 0.33 eV, which without the coupling would make the least direct gap 4.00 eV, as in HSE06. The coupling narrows r²SCAN's least direct gap by 0.83 eV, to 2.84 eV, which the shift makes 3.17 eV. It narrows r²SCAN's band gap by 0.83 eV, and the same change turns the 4.00 eV in HSE06 into 3.17 eV.", "The polarisations' onsets lie close together: their spread, from where one reaches 1 per μm to where all do, is 0.01 eV.", "Up to 10 eV, the mean ε₂, smoothed by 0.1 eV, has peaks of 4.4 at 5.7 eV and 3.8 at 7.6 eV.", "Sunlight (AM1.5G) offers 1.1 mA/cm² above the band gap of 3.17 eV, of which a film 500 nm thick on a mirror, with no reflection at its front, absorbs 1.1. With only the radiative loss of a perfect absorber with that gap, a film's efficiency would be 2.8%.", "Without the coupling, by the same functional and shift, absorption would reach 1 per μm at 4.00 eV, which is at its band gap of 4.00 eV; the index at 589 nm would be 1.83; the Abbe number would be 20.4; a film's efficiency would be 0.0%."]}, "run_times": {"this_property": ["r²SCAN single point, 2 runs (6 atoms): 6 s (36 k-points) and 14 s (144 k-points) on 4 vCPUs (Intel Xeon).", "r²SCAN single point with band energies, 2 runs (6 atoms, 36 k-points): 9 s (bands at 3 k-points) and 19 s (bands at 51 k-points) on 4 vCPUs (Intel Xeon).", "HSE06 single point with band energies (6 atoms, 36 k-points, bands at 3 k-points): 38 s on 16 vCPUs (Intel Xeon).", "r²SCAN+SOC single point with band energies (6 atoms, 36 k-points, with a search for the band edges over many further k-points): 35 s on 16 vCPUs (AMD EPYC).", "r²SCAN+SOC single point with independent-particle optics (6 atoms, 50 k-points, 3,200-point k-mesh for the optics, 106 empty bands): 23 min on 16 vCPUs (AMD EPYC).", "r²SCAN single point with independent-particle optics (6 atoms, 50 k-points, 3,200-point k-mesh for the optics, 53 empty bands): 66 s on 16 vCPUs (AMD EPYC).", "r²SCAN single point with independent-particle optics (6 atoms, 81 k-points, 53 empty bands, k·p interpolation between the k-points): 5.8 min on 4 vCPUs (Intel Xeon).", "Together these used 7.3 vCPU-hours."]}}